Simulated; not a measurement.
{"formula": "CuMgIn2Te4", "space_group": "I-42m", "property": "orbital make-up of the electronic states", "method": {"name": "r²SCAN+rVV10, with Löwdin's projections of the states", "program": "our DFT code", "known_error": "In our tests on 61 crystals, our DFT code and VASP agreed within 0.05 eV on a centre and 1 point on a share nine times in ten, but another choice of orbitals often changes a share by 10 to 60% of itself, and typically moves a centre by 0.1 eV, or by 0.3 for an early metal's d and 0.7 for a metal's p."}, "notes": ["Our DFT code projects the states on free atoms' orbitals, made orthogonal by Löwdin's method, and our own script averages over energy, so counts and shares are approximate.", "A shell's centre is the mean energy of the middle 80% of its filled states, over all its element's atoms, and its marks are the means around their 10% and 90% points. Its count includes its share of the bonds, so a formally empty shell has one too.", "Energies are from the Fermi level, and states are counted down to −12 eV, or −17 for In 5s, In 5p, Te 5s and Te 5p. A shell may have gaps between its marks, so its centre is a mean and needn't be a level. Weight in a distant band can pull a mark far out, and the centre too.", "Densities of states are of both spins, and are converged to about 5%, except beside narrow peaks and in dips. Those at the Fermi level are averaged over about 0.1 eV, so beside a steep edge they take in its tail.", "The rest of the states lies in shells that aren't named, such as most elements' outer s, or in no orbital, as between the atoms. Most metals' empty p shells aren't projected on, so their neighbours' counts and shares take in part of that weight.", "These states are calculated without spin–orbit coupling, which would split In 5p and Te 5p."], "values": {"filled_shells": {"Cu 3d": {"electrons_per_atom": 9.8, "centre_eV": -3.16, "lower_mark_eV": -4.3, "upper_mark_eV": -2.1}, "In 5s": {"electrons_per_atom": 1.3, "centre_eV": -6.37, "lower_mark_eV": -10.8, "upper_mark_eV": -1.0}, "In 5p": {"electrons_per_atom": 1.6, "centre_eV": null, "lower_mark_eV": null, "upper_mark_eV": -2.5}, "Te 5s": {"electrons_per_atom": 1.8, "centre_eV": -12.51, "lower_mark_eV": -13.0, "upper_mark_eV": -9.7}, "Te 5p": {"electrons_per_atom": 4.6, "centre_eV": -4.06, "lower_mark_eV": -6.3, "upper_mark_eV": -2.2}}, "states_at_the_fermi_level_per_eV_per_atom": 0.37, "mean_states_per_eV_per_atom_in_ranges_from_the_fermi_level": {"−1.5 to 0 eV": 0.084, "−0.3 to 0 eV": 0.28, "0 to 0.3 eV": 0.46, "0 to 1.5 eV": 0.39}, "shares_at_the_fermi_level_percent": {"Te 5p": 41, "In 5s": 34, "In 5p": 10, "Te 5s": 6, "Cu 3d": 2, "the rest": 6}, "states_at_the_fermi_level_per_eV_per_atom_of_its_element": {"Cu 3d": 0.07, "In 5s": 0.49, "In 5p": 0.15, "Te 5s": 0.044, "Te 5p": 0.3}}, "structure": {"cell": {"a": 6.535, "c": 12.445}, "sites": [["Cu", "2a", 0, 0, 0], ["Mg", "2b", 0, 0, 0.5], ["In", "4d", 0, 0.5, 0.25], ["Te", "8i", 0.2361, 0.2361, 0.1123]], "relaxed_in": "r²SCAN+rVV10", "starting_structure": "a calculated one from the Alexandria database"}, "ground_state": {"method": "r²SCAN+rVV10", "program": "our DFT code", "energy_above_hull_meV_per_atom": 119, "magnetic_order": "none"}, "notes_on_the_results": {"notes": ["Part of In 5p lies far down, among the s bands, which pull its lower mark down to −12.5 eV, and can pull its centre too, which comes out at −5.66 eV, so neither is given as a value.", "Within 1.5 eV of the Fermi level the density of states, per eV and atom and averaged over about 0.1 eV, is highest (0.65) at +0.40 eV. It stays above half of that from −0.08 to +0.62 eV. Unaveraged, it is under 0.002, as in a gap or a very light band, from about −1.58 to −1.03 eV.", "The remaining notes are on the crystal's structure and ground state.", "The crystal's relaxation began in space group Fmm2 with 8 atoms in the primitive cell, and ended within 0.03 Å of the higher symmetry of space group I-42m."]}, "run_times": {"this_property": ["Our DFT code, r²SCAN+rVV10 single point with density of states (8 atoms, 6×6×6 k-mesh, 12×12×12 k-mesh for the density of states): 70 s on 16 vCPUs (Intel Xeon)."]}}